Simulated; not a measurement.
{"formula": "CeRuGeH2", "space_group": "Cmcm", "property": "magnetic ground state among collinear orders", "method": {"name": "r²SCAN", "program": "dft", "known_error": "On compounds of Ce, Yb and the actinides in our tests, it told rightly whether a magnet has a net moment or is an antiferromagnet in 29 of 41, and gave moments to 30 of 43 that have no magnetic order. Its competing phases and elements may have used any of our builds. Put on one zero, their energies agreed within 0.13 meV per atom in nine of ten, but about one magnetic run in fifty ended in another state."}, "notes": ["The moments are spins alone, and a site's is that within a sphere whose radius is about 0.4 of its atom's shortest bond.", "The polarisation is averaged over about 0.1 eV.", "r²SCAN leaves the 4f electron of trivalent Ce at the Fermi level, which can make an insulator a metal. A partly filled 4f shell has several states in r²SCAN, and a calculation can end in one that is up to 0.1 eV per atom above the lowest.", "r²SCAN can give a metal moments that are too large, or that the real one lacks, and can choose the wrong order.", "The moment on Ce is the spin alone, without the orbital moment, which opposes the spin and is usually larger."], "caution": "Some of these results are doubtful; see the notes after them.", "structure": {"cell": {"a": 4.011, "b": 10.772, "c": 5.96}, "sites": [["Ce", "4c", 0, 0.2965, 0.25], ["Ru", "4a", 0, 0, 0], ["Ge", "4c", 0, 0.5757, 0.25], ["H", "8f", 0, 0.1562, 0.5571]], "relaxed_in": "r²SCAN", "starting_structure": "a calculated one from the Alexandria database"}, "values": {"magnetic_order": "ferromagnetic", "kind_of_order_is_decided_in_this_method": false, "net_moment_μB_per_formula_unit": 0.83, "magnetisation_T": 0.15, "site_moments_μB": {"Ce": 0.77}, "spin_polarisation_at_fermi_level_percent": 53, "list_of_orders": [{"order": "spins opposed in half of the Ce–Ce pairs at 3.73 Å, all at 4.01 Å and none at 5.30 Å", "energy_meV_per_magnetic_atom": -1.2}, {"order": "spins opposed in none of the Ce–Ce pairs at 3.73 Å, none at 4.01 Å and all at 5.30 Å", "energy_meV_per_magnetic_atom": -0.8}, {"order": "parallel spins", "energy_meV_per_magnetic_atom": 0}, {"order": "spins opposed in half of the Ce–Ce pairs at 3.73 Å, all at 4.01 Å and all at 5.30 Å", "energy_meV_per_magnetic_atom": 2.3}, {"order": "spins opposed in all of the Ce–Ce pairs at 3.73 Å, none at 4.01 Å and none at 5.30 Å", "energy_meV_per_magnetic_atom": 5.6}]}, "ground_state": {"method": "r²SCAN", "program": "dft", "energy_above_hull_meV_per_atom": 5}, "notes_on_the_results": {"notes": ["By their coarse meshes of k-points, the list's energies can be several meV off.", "The magnetic order is undecided, since the lowest states are too close to rank with confidence. One of them has opposed spins and no net moment, and the values are for another.", "This is the lowest state found from ten collinear starts. The list's distances and energies, per Ce, are from rougher runs with fewer k-points, on the structure relaxed from parallel spins. With the full k-points, and relaxed only where that promised a gain, the best other state lies 0.5 meV per Ce higher. The list leaves out further states, from +3.0 up."]}}